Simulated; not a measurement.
{"film": "amorphous InGaZnO₄ of low density (4.75 g/cm³)", "defect": "an oxygen vacancy", "series": "Oxygen vacancies in amorphous InGaZnO₄ of low density (4.75 g/cm³), from site to site", "method": "Plane-wave PAW DFT in our DFT code, at the one k-point (¼, ¼, ¼) and at the film's own fixed lattice. r²SCAN found the structures, with the middle of a smooth cutoff at 330 eV in the searches and then at 540 eV. HSE06, DD-PBE0 and HISS are single points at those structures, at 510 eV. DD-PBE0 has 1/ε∞ = 0.337 of exact exchange, by the film's calculated ε∞, and HISS is a double range-separated hybrid. An even number of electrons was relaxed without spin, and then tested for a lower magnetic state in r²SCAN, but in the hybrids only at saddles with a narrow gap. \"HSE06, relaxed\" is no single point, but has each structure converged again in HSE06. At each charge DFT relaxed starting structures about the site, and for a full shell that stayed there a learned potential proposed more. The lowest form at the site was taken, which needn't be the lowest in the cell. Where hops were searched, it then settled, step by step, into any lower minimum that it reaches with its electrons kept, either over less than 0.2 eV or, if that minimum is no hop away, by a way no higher than its lowest hop. Values are for the settled form unless they say otherwise. A vacancy lies at that O site of the perfect film which is left over when all O are matched to those by the least movement, so it can move while trapped electrons stay on some of the same metals. An ionised one often settles at another site, and its main level then includes that move. Annealing, which wasn't done, would let an ionised one find lower sites and the glass close up further about it, and so raise its levels. A formation energy has the Fermi level at the conduction edge, counts O from ½O₂ and H from ½H₂ at rest, and has Kumagai and Oba's correction for a charge's images. A level (q/q′) is the Fermi level at which those charges tie. Levels are counted from the same method's conduction edge in the perfect cell, with its atoms at rest, so a negative one is in the gap and a positive one in the band. That edge is at Γ, from a 2×2×2 mesh. Electrons that spread over more than a quarter of the atoms are the band's, and give no value. Atoms' shares and charges, lengths and harmonic wavenumbers are r²SCAN's. A free energy adds the ideal gas and three modes for each atom that comes or goes, and no other change in the film's vibrations or edges. To see whether the glass itself had relaxed, each full shell's form was undone, with any missing O put back in the best of up to 25 holes. A form one hop away wasn't, and may include such a gain. It's the end of one of the lowest few hops, and others may end lower. In, Ga and Zn count as bonded to O within 2.65, 2.35 and 2.5 Å, and to H within 2.45, 2.2 and 2.25. A bond to O is broken or made if it passes that by 0.15 Å on both sides. Coordinates are in Å from the O, the vacant site, the H or the middle of two H.", "film's_making": "The film is modelled by 8 cubic, periodic and stoichiometric cells of 168 atoms, with no surface and no hydrogen of their own. A learned potential cooled each from a melt, at 10 K/ps from 1,900 to 700 K, in a swollen box that it then released, which left it less dense, with wider voids. r²SCAN relaxed the cells to zero pressure, though a cube keeps a shear stress of about 1 GPa, and aged them: it put a vacancy (neutral, and +2) or a proton at each O, or a hydride beside each metal atom, relaxed, undid that and relaxed again, and kept any form that was over 0.04 eV lower with no O–O or metal–metal bond. A wider search can still find lower ones. A sputtered or ALD film isn't made so, and its structure may differ.", "known_errors": "At 34 sites r²SCAN's search was repeated with twice the effort and another seed. Of their 60 forms, 49 kept their energy within 0.05 eV. Seven came out lower, by up to 0.4 eV (about 30% of r²SCAN's gap), and four higher, by up to 0.75. Forms in five compositions were relaxed again in cells eight times as large, in r²SCAN at the lower cutoff and with no new search. Some bare vacancies then gave their electrons to the band, and fell by 0.4 to 1.5 eV (30% of r²SCAN's gap or more), so the small cell can hold forms that a film wouldn't. They were all three neutral ones whose filled level lay within 0.3 eV of the conduction edge, three of 13 from there to 0.7, and seven of nine at +1 within 0.6, but none of 13 deeper forms. With electrons kept at the defect, 39 levels moved by 0.05 eV (root mean square; 4% of that gap), and 81 formation energies by 0.06, but 20 others, in which more than five atoms move over 0.5 Å, by 0.18 (15%). At the same structures, 16 r²SCAN levels differed in VASP by 0.04 eV, and 40 formation energies by 0.07 (root mean squares; 3 and 5% of the gap). From each method's conduction edge, 29 levels lay on average 0.57 eV higher in r²SCAN than in the RPA with G₀W₀'s edge, and 0.40 higher in HSE06 (19 and 14% of G₀W₀'s gap). DD-PBE0's and HISS's differed from the RPA's by 2 and 5% of it (root mean squares), though their gaps are 17% wider. Where the ionised vacancy barely stays at its site, how far it settles depends on the search. ", "lab_check": "We found no measured thermodynamic level or formation energy of this defect in an amorphous film, so those and their trends with composition are unchecked. In crystalline ZnO, each method makes the vacancy deep, with no stable +1 charge, as is observed. Its filled level's depth there was 32% (1.0 eV) less than its absorption peak's energy in HSE06, which misses our bar of 0.8 eV, and 9 to 11% less in DD-PBE0 and HISS. With no bar set, 53 neutral vacancies' filled levels in amorphous InGaZnO₄ were compared with the mean optical depths of states in two sorts of transistor, which were put down to vacancies only by comparison with DFT. On average HSE06's were 17 and 31% too shallow, DD-PBE0's 36 and 13% too deep, and HISS's within 15%. HSE06's gap of amorphous InGaZnO₄ is 21% under measured ones, and DD-PBE0's and HISS's are 8 to 9% over.", "cell": {"atoms": "In24 Ga24 Zn24 O96", "side_Å": 13.84, "film's_density_g/cm³": 4.75}, "site": "cell 6, site 84 (InGa2Zn), an O that was chosen at random, apart from its cell's others", "that_O_in_the_perfect_film": {"its_metals_(and_how_many_O_each_has)": "Ga at 1.84 Å (4 O), Ga at 2.02 Å (5 O), In at 2.25 Å (6 O), Zn at 2.35 Å (5 O)", "Bader_charge_e": -1.32, "electron's_potential_energy_over_the_mean_at_O_eV": 0.06, "atoms_within_3.5_Å_xyz": "O 0.00 0.00 0.00; Ga -1.12 -1.12 0.93; Ga 1.49 -0.61 -1.21; In 1.36 1.36 1.17; Zn -1.75 1.57 0.18; O 2.69 0.07 0.18; O -0.59 2.02 1.78; O 0.80 -2.43 -1.23; O -2.51 0.13 1.33; O 1.15 0.60 -2.56; Ga 0.24 2.14 -2.08; O 1.31 2.64 -0.62; O -1.89 -2.48 -0.02; O -0.57 -1.83 2.52; O -1.49 2.47 -1.52; O 1.73 0.10 2.94"}, "cell's_gap_eV": {"r²SCAN": 1.45, "HSE06": 2.57, "DD-PBE0": 4.1, "HISS": 3.4, "HSE06, relaxed": 2.64}, "calculated_static_permittivity_in_the_correction": 8.0, "charges": [{"charge": "+2", "starting_structures": "22, of which 22 went to another place or bonding", "has_settled_at_another_O_site": {"its_metals_(and_how_many_O_each_has)": "Ga at 1.85 Å (5 O), Ga at 1.85 Å (4 O), Zn at 2.08 Å (4 O)", "Bader_charge_e": -1.29, "electron's_potential_energy_over_the_mean_at_O_eV": 0.68}, "from_the_chosen_site_Å": 2.87, "film's_change": {"furthest_move": "O by 2.95 Å", "move_over_0.5_Å": "5 O, 3 Ga and 2 Zn", "bonds_broken": "2 Ga–O and 1 Zn–O", "bonds_made": "1 In–O, 3 Ga–O and 1 Zn–O"}, "atoms_within_3.5_Å_xyz": "O 0.27 1.77 1.70; Ga 0.48 -1.64 1.93; O 1.77 -2.04 0.61; Ga -1.00 2.52 0.61; O -0.57 2.49 -1.18; O -1.00 -0.78 2.64; Zn 1.24 2.15 -1.69; O -2.68 1.87 1.01; O 1.65 -0.63 3.00", "formation_energy_eV": {"r²SCAN": 3.0, "HSE06": 3.42, "DD-PBE0": 4.74, "HISS": 4.33, "HSE06, relaxed": 3.47}, "of_which_the_images'_correction_in_r²SCAN_eV": 0.6}, {"charge": "+1", "starting_structures": "3, of which 1 gave electrons to the conduction band", "trapped_electrons": {"of_the_highest_filled_level": "Ga with 3 O has 31% (and gains 0.47 e)"}, "film's_change": {"furthest_move": "O by 1.31 Å", "move_over_0.5_Å": "1 O and 1 Zn", "bonds_broken": "1 Zn–O"}, "trapped_electrons'_Kohn–Sham_level_eV": {"r²SCAN": -0.63, "HSE06": -1.06, "DD-PBE0": -2.29, "HISS": -1.48, "HSE06, relaxed": -1.23}, "formation_energy_eV": {"r²SCAN": 4.36, "HSE06": 4.43, "DD-PBE0": 5.2, "HISS": 5.09, "HSE06, relaxed": 4.45}, "of_which_the_images'_correction_in_r²SCAN_eV": 0.16}, {"charge": "0", "starting_structures": "37, of which 9 gave electrons to the conduction band", "trapped_electrons": {"of_the_highest_filled_level": "Ga with 3 O has 30% (and gains 0.88 e), In with 5 O has 7% (and gains 0.17 e)", "closest_of_those_metals": "Ga–In at 3.14 Å, against 3.52 in the perfect film"}, "film's_change": {"furthest_move": "Zn by 0.81 Å", "move_over_0.5_Å": "1 Zn and 1 O", "bonds_broken": "1 Zn–O"}, "atoms_within_3.5_Å_xyz": "Ga -0.91 -0.98 0.89; In 1.28 1.27 1.16; Ga 1.57 -0.74 -1.30; O 0.58 0.27 -2.37; Zn -1.91 1.60 0.15; O 2.63 -0.01 0.13; O -0.64 2.05 1.67; O -2.55 0.16 1.31; O 1.33 2.47 -0.72; O 0.88 -2.50 -1.16; Ga 0.20 2.01 -2.14; O -1.81 -2.39 0.03; O -0.62 -1.86 2.54; O -1.51 2.49 -1.54; O 1.72 0.07 2.95", "trapped_electrons'_Kohn–Sham_level_eV": {"r²SCAN": -0.53, "HSE06": -1.0, "DD-PBE0": -2.2, "HISS": -1.37, "HSE06, relaxed": -1.1}, "formation_energy_eV": {"r²SCAN": 4.22, "HSE06": 4.06, "DD-PBE0": 4.27, "HISS": 4.53, "HSE06, relaxed": 4.06}, "a_lower_form_one_hop_away": {"hop": "the vacancy moves", "barrier_in_r²SCAN_eV": 1.08, "formation_energy_eV": {"r²SCAN": 3.23, "HSE06": 3.1, "DD-PBE0": 3.21, "HISS": 3.35, "HSE06, relaxed": 3.1}}}], "level_(+2/0)_from_the_conduction_edge_eV": {"r²SCAN": 0.61, "HSE06": 0.32, "DD-PBE0": -0.23, "HISS": 0.1, "HSE06, relaxed": 0.3}, "that_level_with_the_lower_forms_one_hop_away_eV": {"r²SCAN": 0.11, "HSE06": -0.16, "DD-PBE0": -0.76, "HISS": -0.49, "HSE06, relaxed": -0.18}, "stable_charge_at_the_conduction_edge,_before_any_hop": {"r²SCAN": "+2", "HSE06": "+2", "DD-PBE0": "0", "HISS": "+2", "HSE06, relaxed": "+2"}, "those_methods_agree_on_it": false, "levels_with_every_charge_at_the_chosen_site_eV": {"(+1/0)": {"r²SCAN": -0.15, "HSE06": -0.37, "DD-PBE0": -0.93, "HISS": -0.56, "HSE06, relaxed": -0.39}}, "notes": ["At charge +2, it settled further once its search was pooled with another in this cell.", "At charge +2, the film doesn't go back once the defect is undone, but in r²SCAN stays 0.36 eV over where it began.", "In HSE06, HISS and relaxed HSE06, the other charge is the stable one after that hop."], "note_on_the_runs": "A run of rough relaxations has up to four, with the time of all and the steps of the longest.", "run_times": ["rough r²SCAN relaxations of a search, in our DFT code, 28 runs (167 to 168 atoms): 63 to 767 s each on 8 vCPUs (AMD EPYC, Intel Xeon).", "relaxations with a learned potential, and not DFT (167 atoms): 5 s on one shared H100.", "rough r²SCAN relaxations of a search, in our DFT code, 8 runs (167 to 168 atoms): 237 to 2,318 s each on 4 vCPUs (AMD EPYC, AMD EPYC 9755, Intel Xeon).", "r²SCAN relaxation and single point, in our DFT code, 5 runs (167 to 168 atoms): 246 to 568 s each on 8 vCPUs (AMD EPYC, AMD EPYC 9755, Intel Xeon).", "single points in HSE06, DD-PBE0, HISS, with the search for lower states, in our DFT code (167 atoms): 66 s on one H100.", "HSE06 relaxation and single point, in our DFT code, 2 runs (167 to 168 atoms): 25 to 26 s each on one H100.", "single points in HSE06, DD-PBE0, HISS, with the search for lower states, in our DFT code, 3 runs (167 to 168 atoms): 41 to 142 s each on one H200.", "HSE06 relaxation and single point, in our DFT code, 2 runs (167 atoms): 42 to 59 s each on one H200.", "the molecule O₂ in each method, in our DFT code (2 atoms): 75 s on one H200.", "r²SCAN force constants by finite differences, in our DFT code (168 atoms): 377 s on 8 vCPUs (AMD EPYC).", "single points in r²SCAN, HSE06, DD-PBE0, HISS, with the search for lower states, in our DFT code (168 atoms): 139 s on one H200.", "single points in HSE06, with the search for lower states, in our DFT code (168 atoms): 41 s on one H200."]}